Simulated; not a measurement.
{"formula": "LiBNH5", "space_group": "Pbca", "property": "Seebeck coefficient against doping and temperature", "of": {"carriers": "holes"}, "method": {"name": "Boltzmann equation at a constant relaxation time, on r²SCAN's bands with spin–orbit coupling and without rVV10", "program": "The DFT code and BoltzTraP2 26.3.1", "known_error": "In our only tests with gaps over 1 eV in r²SCAN, on three oxides and TiCoSb, whose gaps reach 2.2 eV, it fell short of all 14 measured coefficients, typically by a third. Our checks add no k-points between the lines that a note describes, so a value can occasionally be off by several times what they show, above all where many bands cross near an edge, as in a supercell."}, "notes": ["Each mass is that of one parabolic band with as many holes and the same conductivity or Seebeck coefficient.", "The values without an axis are for grains of all orientations side by side.", "While one sign of carrier conducts, the coefficient depends on how the relaxation time changes with energy, and not on its length. The second set of values has scattering in proportion to the density of states, which in doped crystals missed measurements by more, nearly always falling short, and sometimes had the wrong sign.", "Doping only moves the Fermi level in the static crystal's bands, which is crude at 10²¹ per cm³. Phonon drag and polarons are left out, and whether the crystal can be so doped or so heated isn't calculated.", "The remaining notes are on the crystal's structure and ground state.", "The gap in r²SCAN+rVV10 is typically 20 to 30% too narrow, by our tests."], "caution": "Some of these results are doubtful; see the notes after them.", "structure": {"cell": {"a": 5.075, "b": 6.856, "c": 13.385}, "sites": [["Li", "8c", 0.0732, 0.0516, 0.1745], ["B", "8c", 0.0441, 0.5986, 0.8503], ["N", "8c", 0.2056, 0.0667, 0.913], ["H", "8c", 0.0412, 0.561, 0.1778], ["H", "8c", 0.0977, 0.6927, 0.7749], ["H", "8c", 0.1295, 0.1962, 0.936], ["H", "8c", 0.141, 0.1832, 0.6072], ["H", "8c", 0.2576, 0.0079, 0.4771]], "relaxed_in": "r²SCAN+rVV10", "starting_structure": "a calculated one from the Materials Project"}, "values": {"net_doping_per_cm3": [1e+18, 1e+19, 1e+20, 1e+21], "seebeck_coefficient_microvolt_per_K": {"300 K": [721, 522, 324, 128], "600 K": [781, 582, 384, 188], "900 K": [820, 622, 424, 227]}, "seebeck_coefficient_with_scattering_by_density_of_states_microvolt_per_K": {"300 K": [708, 509, 311, 113], "600 K": [756, 558, 359, 159], "900 K": [790, 592, 394, 196]}, "seebeck_coefficient_by_axis_microvolt_per_K": {"a": {"300 K": [722, 524, 326, 131], "600 K": [788, 590, 392, 196], "900 K": [830, 632, 433, 237]}, "b": {"300 K": [716, 518, 319, 118], "600 K": [756, 557, 358, 155], "900 K": [780, 582, 383, 182]}, "c": {"300 K": [null, null, null, null], "600 K": [null, null, null, null], "900 K": [null, null, null, null]}}, "conductivity_over_relaxation_time_1e18_per_ohm_m_s": {"300 K": [0.011, 0.11, 1.1, 11], "600 K": [0.0097, 0.097, 0.96, 9.2], "900 K": [0.0083, 0.083, 0.82, 7.8]}, "conductivity_over_relaxation_time_by_axis_1e18_per_ohm_m_s": {"a": {"300 K": [0.022, 0.22, 2.2, 22], "600 K": [0.02, 0.2, 2.0, 20], "900 K": [0.018, 0.18, 1.8, 18]}, "b": {"300 K": [0.0087, 0.087, 0.87, 8.3], "600 K": [0.0069, 0.069, 0.68, 6.2], "900 K": [0.005, 0.05, 0.5, 4.5]}, "c": {"300 K": [null, null, null, null], "600 K": [null, null, null, null], "900 K": [null, null, null, null]}}, "fermi_level_below_the_valence_band_top_eV": {"300 K": [-0.16, -0.1, -0.04, 0.04], "600 K": [-0.37, -0.25, -0.13, 0.01], "900 K": [-0.59, -0.41, -0.23, -0.04]}, "conductivity_mass_in_electron_masses": {"300 K": [2.6, 2.6, 2.6, 2.6], "600 K": [2.9, 2.9, 2.9, 3.1], "900 K": [3.4, 3.4, 3.4, 3.6]}, "seebeck_mass_in_electron_masses": {"300 K": [5.8, 5.8, 5.7, 4.9], "600 K": [4.6, 4.6, 4.6, 4.3], "900 K": [4.2, 4.2, 4.2, 4.0]}, "highest_power_factor_over_relaxation_time_1e10_W_per_m_K2_s": {"300 K": 19, "600 K": 32, "900 K": 40}, "doping_at_that_power_factor_per_cm3": {"300 K": 6e+20, "600 K": 1e+21, "900 K": 1e+21}, "seebeck_coefficient_at_that_power_factor_microvolt_per_K": {"300 K": 173, "600 K": 188, "900 K": 227}, "gap_of_these_bands_eV": 4.75}, "ground_state": {"method": "r²SCAN+rVV10", "program": "dft", "energy_above_hull_meV_per_atom": 35, "magnetic_order": "none"}, "notes_on_the_results": {"notes": ["The bands have a gap of 4.75 eV, against a gap of 4.75 eV without spin–orbit coupling.", "The sums count the calculated bands' states within 1.2 eV of the band edges, with BoltzTraP2's limit on the Fermi function's argument (fd._FD_XMAX) set to 60. For the second set, our script finds the mean squared velocity at each energy in bins of 0.005 meV, on up to eight randomly shifted k-meshes.", "BoltzTraP2 interpolated the bands from 594 k-points that symmetry leaves distinct, and misses further points near the edges by about 2 meV. The crystal's lattice planes lie up to 13.4 Å apart, so each k-point near a band edge was put on a line of 16 across the zone, at right angles to those planes. As a check, the sums were repeated with lines of half as many, and with a Fourier series that is smoother from one line to the next, each time with other random shifts. That changes the given tables of Seebeck coefficients and conductivities by 2% or less, with a coefficient's size taken as at least 86 μV/K and at most 500. Any that it changes by over 5%, or doesn't give, is null, as is an axis's coefficient wherever its conductivity is. So is any mass or power factor that rests on one, or itself changes by over 10%, or whose best doping isn't settled.", "The highest power factor is sought among the dopings of 10¹⁷ to 10²¹ per cm³ that give the coefficient the carriers' own sign, and leave the Fermi level within 0.5 eV of the gap. At 600 and 900 K it is still rising at one of those limits."]}, "run_times": {"this_property": ["r²SCAN single point (64 atoms, 24 k-points): 17 s on 4 vCPUs (AMD EPYC).", "r²SCAN single point (64 atoms, 80 k-points): 8 s on 16 vCPUs (AMD EPYC).", "r²SCAN single point with band energies, 2 runs (64 atoms, 24 k-points): 9 s (bands at 30 k-points) and 18 s (bands at 69 k-points) on 16 vCPUs (AMD EPYC).", "r²SCAN+SOC single point with band energies, 3 runs (64 atoms, 24 k-points): from 15 s (bands at 24 k-points) to 1.7 min (bands at 117 k-points) on 16 vCPUs, summing to 3.2 min.", "r²SCAN+SOC single point with band energies, 2 runs (64 atoms, 24 k-points): 3.9 min (bands at 215 k-points) and 6.7 min (bands at 216 k-points) on 16 vCPUs (Intel Xeon).", "BoltzTraP2, band interpolation and Boltzmann transport, 3 runs (64 atoms, 10 bands): from 19 s (319 irreducible k-points) to 30 s (594 irreducible k-points) on 4 vCPUs (AMD EPYC), summing to 77 s.", "Together these used 3.9 vCPU-hours."]}}